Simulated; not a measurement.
{"material": "amorphous Sb₂₄S₇₆", "family": "infrared chalcogenide glasses", "design": {"base": "S", "second": "Sb", "second_percent": 24, "third": null, "third_percent": 0, "fourth": null, "fourth_percent": 0}, "nominal_atomic_percent": {"S": 76.0, "Sb": 24.0}, "method": "One cell of this glass. A learned potential (a NEP) made a melt of about 100 atoms at 1400 K. The DFT code then cooled it on r²SCAN+rVV10's own forces, from 1200 to 300 K at 14 K/ps under 0.3 GPa, at Γ, with large-core PAW datasets, a cutoff of 300 eV, a smearing of 0.15 eV, steps of 7 fs and a loose convergence of the electrons. It then relaxed the atoms and the volume at 0 K, with its usual datasets. One cell's values scatter about the glass's. The load was chosen to bring six trial glasses near their measured densities when a learned potential cooled them. So fast a quench leaves more disorder than a real glass has, and the composition may really crystallise or unmix. The DFT code calculated the cells in r²SCAN+rVV10 at Γ, without spin. A cell counts as relaxed if no force is over 0.15 eV/Å. A learned potential proposes how the ions follow a strain or a field, and directions in which it slides are pinned. That can leave one cell's modulus a fifth too high. The moduli are Voigt's averages, an upper bound. Neighbours are counted within 0.4 Å of the sum of their covalent radii but not across four-membered rings, and their means are over the atoms. The mean bond length averages each kind of bond's median. The formation energy is from the elements' crystals, in the same build and at the same cutoff but on their own k-meshes, with no correction. The electrons' responses are plain r²SCAN's. ε∞ and the Born charges are by perturbation theory, on a shifted 2×2×2 mesh. The spectrum is the DFT code's, of independent electrons on a 2×2×2 mesh, with the empty bands raised by HSE06's shift. Tauc's line is fitted where α is 100,000 to 400,000 per cm. The index is at 1550 nm, from that spectrum alone. The index leaves out the defects' absorption, below the Tauc gap or under 0.25 eV in r²SCAN. From that cut up to the foot of the range of Tauc's fit, or to 0.2 eV above the cut if that is higher, ε₂ is capped by a curve of Tauc's form, (1 − cut/E)², which is scaled to meet the spectrum there, so that ε₂ falls to zero with no step. That shape is a choice. The cut, and the share of ε₂ that the cap keeps, are the whole glass's. A nearly gapless cell's index can be a fifth from the others'.", "check_against_measurements": "None of these values has been checked against measurements.", "atoms_in_the_cell": {"S": 76, "Sb": 24}, "density_g_per_cm3": 3.165, "youngs_modulus_gpa": null, "mean_coordination": 2.26, "mean_bond_length_angstrom": 2.336, "formation_energy_ev_per_atom": -0.092, "static_dielectric_constant": 9.897, "refractive_index": 2.421, "tauc_gap_ev": 2.054, "bulk_modulus_gpa": null, "shear_modulus_gpa": null, "electronic_dielectric_constant": 6.062, "hse06_gap_between_levels_at_gamma_ev": 2.268, "failures": [], "structure_relaxed_by_dft": {"cubic_cell_side_angstrom": 14.113, "positions_angstrom": {"S": [[4.064, 7.272, 0.005], [13.104, 9.507, 10.596], [2.402, 13.672, 13.971], [5.374, 7.84, 1.543], [5.288, 10.897, 10.743], [12.415, 5.074, 8.677], [5.18, 10.428, 7.196], [4.712, 1.794, 7.1], [2.741, 4.88, 9.456], [9.997, 1.409, 4.643], [1.112, 7.145, 12.556], [12.012, 5.926, 13.847], [1.055, 2.434, 3.49], [3.039, 2.505, 12.439], [6.665, 3.974, 11.746], [11.607, 6.672, 7.672], [2.365, 12.091, 6.61], [5.355, 0.391, 10.897], [0.713, 12.218, 5.427], [13.556, 11.838, 0.56], [5.893, 2.954, 8.323], [6.784, 10.844, 0.603], [10.716, 2.731, 12.818], [8.362, 7.533, 3.887], [12.552, 9.49, 12.561], [7.19, 13.591, 7.957], [9.38, 6.866, 5.525], [9.126, 5.751, 10.198], [8.699, 12.555, 3.349], [10.503, 11.588, 3.085], [5.844, 7.237, 6.384], [7.235, 7.26, 0.901], [10.648, 2.335, 9.778], [1.963, 10.522, 12.229], [2.631, 4.439, 1.328], [13.902, 1.641, 14.053], [13.395, 2.619, 6.266], [6.103, 14.081, 0.929], [12.535, 7.254, 1.268], [9.974, 2.044, 7.853], [4.117, 7.904, 10.152], [2.399, 2.048, 4.933], [10.023, 6.302, 13.603], [0.2, 1.081, 7.333], [0.291, 2.417, 10.412], [11.85, 12.338, 4.348], [8.405, 10.268, 6.697], [12.875, 13.917, 8.041], [1.861, 4.964, 7.587], [13.268, 1.934, 4.366], [8.834, 10.742, 12.144], [9.452, 4.437, 2.398], [8.854, 1.97, 13.194], [5.707, 12.389, 13.938], [12.825, 5.71, 10.596], [8.774, 11.049, 0.064], [10.339, 9.691, 5.93], [4.009, 5.268, 14.018], [4.483, 5.903, 9.625], [13.449, 6.089, 2.662], [11.621, 11.143, 6.246], [13.973, 8.883, 6.917], [1.889, 10.819, 8.158], [7.542, 4.037, 5.331], [5.619, 2.264, 3.325], [7.499, 3.468, 13.577], [2.223, 13.383, 10.307], [12.925, 7.261, 6.196], [2.932, 9.183, 4.89], [7.299, 5.828, 11.166], [1.522, 5.589, 4.722], [8.099, 8.844, 11.827], [2.546, 11.23, 2.355], [11.168, 0.269, 1.377], [5.201, 13.169, 4.662], [10.209, 12.952, 9.691]], "Sb": [[7.689, 5.82, 7.057], [2.702, 1.726, 10.139], [10.248, 7.59, 11.488], [4.496, 12.748, 9.353], [3.367, 4.283, 5.673], [1.811, 6.469, 2.481], [9.689, 13.669, 7.435], [0.957, 10.209, 3.92], [6.491, 9.473, 5.323], [7.248, 5.55, 2.76], [12.051, 0.385, 10.335], [1.074, 13.156, 1.837], [6.456, 1.056, 5.379], [2.344, 8.515, 7.173], [11.879, 2.575, 0.939], [9.028, 0.77, 2.443], [6.045, 9.18, 9.144], [0.636, 9.28, 13.827], [0.716, 12.616, 12.539], [7.28, 1.276, 9.632], [9.983, 3.856, 4.75], [0.441, 7.505, 10.286], [4.359, 0.258, 2.69], [0.78, 3.431, 12.614]]}}, "notes_on_the_results": {"why_null": "Values of youngs_modulus_gpa, bulk_modulus_gpa and shear_modulus_gpa that aren't known to be sound are left out."}, "run_times": ["melt and quench on a learned NEP in LAMMPS, and an anneal on PET-MAD-S 1.6, of which only 4 hot melts are used here, 6 runs (100 atoms): 1,241 to 1,599 s each on 4 vCPUs (AMD EPYC).", "r²SCAN+rVV10 dynamics in the DFT code, for one of a quench's four stages, 16 runs (100 atoms): 232 to 400 s each on one H100.", "r²SCAN+rVV10 relaxation, 4 runs (100 atoms): 52 to 102 s each on 8 vCPUs (Intel Xeon).", "r²SCAN optical spectrum and HSE06 levels in the DFT code, 4 runs (100 atoms): 67 to 159 s each on 16 vCPUs (AMD EPYC, Intel Xeon).", "r²SCAN+rVV10 elastic constants in the DFT code, with the ions' moves proposed by the learned potential PET-MAD-S 1.6, 3 runs (100 atoms): 157 to 206 s each on 16 vCPUs (AMD EPYC, Intel Xeon).", "r²SCAN response to a field in the DFT code, 4 runs (100 atoms): 14 to 21 s each on one H100.", "r²SCAN+rVV10 force constants in the DFT code, along moves proposed by the learned potential PET-MAD-S 1.6, 4 runs (100 atoms): 105 to 242 s each on 16 vCPUs (AMD EPYC, Intel Xeon).", "elastic constants in the DFT code, with no result: 215 s on 16 vCPUs (AMD EPYC)."]}